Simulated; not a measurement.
{"formula": "Fe6Rh5Ir", "space_group": "Immm", "property": "Bader charges", "method": {"name": "r²SCAN, with Bader's analysis of the density", "program": "our DFT code", "known_error": "In our tests on over 100 crystals, our DFT code's and VASP's mean charges of an element differed by 0.01 e in the median, and by about 0.3 e at most, in perchlorates, where our DFT code's match a calculation with all the electrons."}, "notes": ["Sites are numbered by element in the order of the structure's list, and are given only where an element's atoms differ by 0.05 e or more.", "A Bader charge is not an oxidation state: in a salt it's usually smaller, and in an alloy it also counts how the atoms share the space.", "Our own script averages the atoms' charges, and gives any maximum of the density on a bond between two like atoms of a non-metal or metalloid to those atoms.", "Electrons between the atoms, as in an electride, count as an atom's unless the density has a maximum there.", "The values leave out spin–orbit coupling.", "The remaining notes are on the crystal's structure and ground state.", "r²SCAN puts the magnetic metals Cr, Fe and Co too low in energy beside many of their compounds, so one that has been made can seem unstable, most of all where that element is among its competing phases.", "The magnetic orders were compared without spin–orbit coupling, which is strong on Rh and Ir, and can change which is lowest.", "r²SCAN can give a metal moments that are too large, or that the real one lacks, and can choose the wrong order."], "caution": "The crystal's structure or ground state is in some doubt; see the notes after the results.", "values": {"mean_charges_e": {"Fe": 0.7, "Rh": -0.64, "Ir": -1.03}, "charges_of_unlike_sites_e": {"Rh1": -0.62, "Rh2": -0.67, "Rh3": -0.61}, "mean_basin_volumes_Å3": {"Fe": 10.1, "Rh": 16.4, "Ir": 18.6}}, "structure": {"cell": {"a": 4.236, "b": 5.988, "c": 12.712}, "sites": [["Fe", "4g", 0, 0.2498, 0], ["Fe", "8l", 0, 0.2501, 0.3334], ["Rh", "2b", 0, 0.5, 0.5], ["Rh", "4i", 0, 0, 0.1671], ["Rh", "4j", 0.5, 0, 0.3326], ["Ir", "2c", 0.5, 0.5, 0]], "relaxed_in": "r²SCAN", "starting_structure": "a calculated one from the Alexandria database"}, "ground_state": {"method": "r²SCAN", "program": "our DFT code", "energy_above_hull_meV_per_atom": 7, "magnetic_order": "ferromagnetic"}, "notes_on_the_results": {"notes": ["The remaining notes are on the crystal's structure and ground state.", "The crystal's relaxation moved far from the starting structure."]}, "run_times": {"this_property": ["Our DFT code, r²SCAN single point with Bader charges (12 atoms, 540 k-points, spin-polarised): 53 s on 16 vCPUs (Intel Xeon)."]}}